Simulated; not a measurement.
{"formula": "EuMn4Al8", "space_group": "I4/mmm", "property": "magnetic ground state among collinear orders", "method": {"name": "r²SCAN", "program": "dft", "known_error": "On metals of V to Ni other than oxides and halides in our tests, it told rightly whether a magnet has a net moment or is an antiferromagnet in 82 of 96, made strong magnets' net moments 14% too large on average, and gave moments to 13 of 22 that have no magnetic order. Its competing phases and elements may have used one too. Put on one zero, their energies agreed within 0.13 meV per atom in nine of ten, but about one magnetic run in fifty ended in another state."}, "notes": ["The moments are spins alone, and a site's is that within a sphere whose radius is about 0.4 of its atom's shortest bond.", "A label such as Al1 counts that element's sites, in the structure's order.", "Moments that are too large can reverse the polarisation's sign, as they do in iron.", "r²SCAN puts Eu's filled 4f levels too high, which narrows the gap of a compound of divalent Eu or closes it, and its volume can be 5% too small. It also binds trivalent Eu too weakly, by about 0.6 eV for each Eu atom beyond its usual error, in our test against measurement.", "In our tests r²SCAN made most magnetic metals' net moments too large, a few by over half. A weak moment can be several times too large, and even a large one may not be real."], "caution": "Some of these results are doubtful; see the notes after them.", "structure": {"cell": {"a": 8.912, "c": 5.228}, "sites": [["Eu", "2a", 0, 0, 0], ["Mn", "8f", 0.25, 0.25, 0.25], ["Al", "8i", 0.3437, 0, 0], ["Al", "8j", 0.272, 0.5, 0]], "relaxed_in": "r²SCAN", "starting_structure": "a calculated one from the Open Quantum Materials Database"}, "values": {"magnetic_order": "ferrimagnetic", "kind_of_order_is_decided_in_this_method": false, "net_moment_μB_per_formula_unit": 4.62, "magnetisation_T": 0.26, "site_moments_μB": {"Eu": -6.73, "Mn": 3.0, "Al1": -0.05, "Al2": -0.08}, "spin_polarisation_at_fermi_level_percent": -49, "list_of_orders": [{"order": "the ground state's order (spins opposed in none of the Mn–Mn pairs at 2.61 Å, none at 4.47 Å and all of the Eu–Mn pairs at 3.42 Å)", "energy_meV_per_magnetic_atom": -35}, {"order": "spins opposed in half of the Mn–Mn pairs at 2.61 Å, half at 4.47 Å and half of the Eu–Mn pairs at 3.42 Å", "energy_meV_per_magnetic_atom": -22}, {"order": "spins opposed in all of the Mn–Mn pairs at 2.61 Å, all at 4.47 Å and half of the Eu–Mn pairs at 3.42 Å", "energy_meV_per_magnetic_atom": -14.3}, {"order": "parallel spins", "energy_meV_per_magnetic_atom": 0}]}, "ground_state": {"method": "r²SCAN", "program": "dft", "energy_above_hull_meV_per_atom": 12}, "notes_on_the_results": {"notes": ["By their coarse meshes of k-points, the list's energies can be several meV off.", "The polarisation is averaged over about 0.1 eV, and is negative since it favours the minority spin.", "The magnetic order is undecided, since the lowest states are too close to rank with confidence. One of them has opposed spins and no net moment, and the values are for another. Spins are parallel out to 2.61 Å, and opposed in all of the Eu–Mn pairs at 3.41 Å and in none of the Mn–Mn pairs at 4.46 Å.", "This is the lowest state found from 11 collinear starts. The list's distances and energies, per Eu or Mn atom, are from rougher runs with fewer k-points, on the structure relaxed from parallel spins. With the two compared states relaxed and with the full k-points, this state lies 37 meV per Eu or Mn atom below parallel spins. The list leaves out further states, from +7.1 up.", "By our own fit to the orders' energies, the couplings compete. So a non-collinear order, which this search leaves out, is likely to be lower."]}}